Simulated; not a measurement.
{"formula": "YNiCu11", "space_group": "C2/m", "property": "plasma frequency and Fermi velocity", "method": {"name": "r²SCAN", "program": "The DFT code and BoltzTraP2 26.3.1", "known_error": "In our tests on 28 metals, its plasma frequencies missed the measured ones by 13% in the median and were mostly too high, most of all in the magnets Fe and FeSn, at 1.7 and 2.6 times the measured."}, "notes": ["BoltzTraP2 interpolated the bands from 7572 irreducible k-points. The sums over the Fermi surface are at 300 K, without spin–orbit coupling. The plasma frequency is Drude's, unscreened. All electrons are taken to have one mean free path λ, which isn't calculated. Correlations that make electrons heavier are left out."], "values": {"plasma_frequency_eV": 4.99, "rms_fermi_velocity_1e5_m_per_s": 5.72, "resistivity_times_mean_free_path_1e-16_ohm_m2": 11.9, "lowest_plasma_frequency_eV": 4.21, "highest_plasma_frequency_eV": 5.41, "resistivity_times_mean_free_path_along_best_axis_1e-16_ohm_m2": 10.5, "resistivity_times_mean_free_path_along_worst_axis_1e-16_ohm_m2": 15.2}, "structure": {"cell": {"a": 4.776, "b": 11.832, "c": 6.327, "beta": 111.51}, "sites": [["Y", "2a", 0, 0, 0], ["Ni", "2c", 0, 0, 0.5], ["Cu", "2d", 0, 0.5, 0.5], ["Cu", "4e", 0.25, 0.25, 0], ["Cu", "8j", 0.1127, 0.3883, 0.2247], ["Cu", "8j", 0.1711, 0.1764, 0.3569]], "relaxed_in": "r²SCAN", "starting_structure": "a calculated one from the Alexandria database"}, "ground_state": {"method": "r²SCAN", "program": "dft", "energy_above_hull_meV_per_atom": 22, "magnetic_order": "none"}, "notes_on_the_results": {"notes": ["The plasma frequency is 5.41 eV along c, 5.28 along b and 4.21 normal to the bc plane, with a root mean square of 4.99. On their own k-mesh, these sums have 0.37 states per eV and atom at the Fermi level.", "The resistivity times λ is 10.5 × 10⁻¹⁶ Ω m² at 5° from c, 11.0 along b and 15.2 at 5° from the normal to the bc plane, with a harmonic mean of 11.9."]}, "run_times": {"this_property": ["r²SCAN single point with band energies, 25 runs (13 atoms, 324 k-points): from 17 s (bands at 138 k-points) to 64 s (bands at 631 k-points) on 16 vCPUs, summing to 16 min.", "BoltzTraP2, band interpolation and Boltzmann transport, 4 runs (13 atoms, 6 bands): from 7 s (138 irreducible k-points) to 64 s (2,682 irreducible k-points) on 4 vCPUs (AMD EPYC), summing to 95 s.", "BoltzTraP2, band interpolation and Boltzmann transport (13 atoms, 6 bands, 7,572 irreducible k-points): 5.4 min on 32 vCPUs (AMD EPYC).", "Together these used 7.2 vCPU-hours."]}}